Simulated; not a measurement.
{"series": "A free film of ZrO2 with faces that come from the fluorite cube's {111}, 2 layers of cations thick, with its lattice free, bare", "what_changes": "the phase and its face", "about": "These values are gathered from the members' own records, and the series may have further members that aren't given here. A pair of members is compared in the methods that have both. The methods disagree on it if two put it in opposite orders, each by more than any stated margin, and it's otherwise too close to tell if one is within that margin. Signs are counted likewise. A percentage is null where the mean size is within the margin. Agreement between methods doesn't show that they're right.", "quantities": [{"quantity": "the film's energy over the compound's usual crystal, in meV per cation", "methods_and_checks": ["Single points, in VASP unless another code is named, on r²SCAN+rVV10 structures that the learned potential PET-MAD searched, at 0 K with static nuclei. One-shot HSE06 is HSE06's energy and levels on r²SCAN+rVV10's orbitals, without self-consistency. r²SCAN+rVV10's bare surface energies, as means over Wulff shapes, against 17 measured on oxides, nearly all by calorimetry on powders: 28% off on average (our mark is 25%), and 7 are too large in size; the changes between them are 79% off (mark 50%), and 37 of 49 go the right way. This missed our marks. The measurements disagree too: monoclinic ZrO2 has 3.45 J/m² by its heat of solution (Radha et al., 2009), and 1.93 by that of adsorbing water (Drazin and Castro, 2015). r²SCAN+rVV10's shifts of the outer atoms, against 18 from diffraction on TiO2, Al2O3, MgO and ZnO: 64% off on average (our mark is 40%), and 12 are too large in size; 16 of 18 have the right sign. This missed our marks. A search with twice the effort, from another seed, found a lower form, by over 0.02 J/m², in 0 of 40 bare films that keep their phase. The largest gain was 0.00 J/m², or 0% of their mean surface energy. The records give the forms so found, but a film with no such start may have missed as much."], "members": [{"member": "monoclinic (P2₁/c), (-111)", "r²SCAN+rVV10": 860.5, "r²SCAN": 727.8, "PBEsol": 673.8, "LDA": 790.8, "one-shot HSE06": 647.4, "HSE06": 647.2}, {"member": "monoclinic (P2₁/c), (111)", "note": "It has left its phase, as it was cut.", "r²SCAN+rVV10": 804.7, "r²SCAN": 695.1, "PBEsol": 633.0, "LDA": 708.1, "one-shot HSE06": 625.3, "HSE06": 623.2}, {"member": "polar orthorhombic (Pca2₁), (111)", "note": "It has left its phase, as it was cut.", "r²SCAN+rVV10": 808.8, "r²SCAN": 698.0, "PBEsol": 638.0, "LDA": 720.7, "one-shot HSE06": 630.0, "HSE06": 628.2}, {"member": "tetragonal (P4₂/nmc), (101)", "note": "It has left its phase, as it was cut.", "r²SCAN+rVV10": 804.3, "r²SCAN": 694.7, "PBEsol": 633.0, "LDA": 708.1, "one-shot HSE06": 625.0, "HSE06": 623.0}], "agreement": {"margin": 8.0, "all methods": {"on_each_member's_sign": {"agree": 4, "disagree": 0}, "on_each_pair's_order": {"agree": 3, "disagree": 0, "too_close_to_tell": 3}}, "r²SCAN against r²SCAN+rVV10": {"on_each_member's_sign": {"agree": 4, "disagree": 0}, "on_each_pair's_order": {"agree": 3, "disagree": 0, "too_close_to_tell": 3}, "mean_difference": -116.0, "mean_absolute_difference_as_percent_of_the_mean_size": 14.1, "mean_absolute_difference_in_changes_between_members_as_percent_of_their_mean_size": 40.8}, "PBEsol against r²SCAN+rVV10": {"on_each_member's_sign": {"agree": 4, "disagree": 0}, "on_each_pair's_order": {"agree": 3, "disagree": 0, "too_close_to_tell": 3}, "mean_difference": -175.0, "mean_absolute_difference_as_percent_of_the_mean_size": 21.4, "mean_absolute_difference_in_changes_between_members_as_percent_of_their_mean_size": 27.9}, "LDA against r²SCAN+rVV10": {"on_each_member's_sign": {"agree": 4, "disagree": 0}, "on_each_pair's_order": {"agree": 3, "disagree": 0, "too_close_to_tell": 3}, "mean_difference": -87.6, "mean_absolute_difference_as_percent_of_the_mean_size": 10.7, "mean_absolute_difference_in_changes_between_members_as_percent_of_their_mean_size": 51.4}, "one-shot HSE06 against r²SCAN+rVV10": {"on_each_member's_sign": {"agree": 4, "disagree": 0}, "on_each_pair's_order": {"agree": 3, "disagree": 0, "too_close_to_tell": 3}, "mean_difference": -188.0, "mean_absolute_difference_as_percent_of_the_mean_size": 22.9, "mean_absolute_difference_in_changes_between_members_as_percent_of_their_mean_size": 59.6}, "HSE06 against r²SCAN+rVV10": {"on_each_member's_sign": {"agree": 4, "disagree": 0}, "on_each_pair's_order": {"agree": 3, "disagree": 0, "too_close_to_tell": 3}, "mean_difference": -189.0, "mean_absolute_difference_as_percent_of_the_mean_size": 23.1, "mean_absolute_difference_in_changes_between_members_as_percent_of_their_mean_size": 56.9}}}, {"quantity": "the film's gap, in eV", "methods_and_checks": ["Single points, in VASP unless another code is named, on r²SCAN+rVV10 structures that the learned potential PET-MAD searched, at 0 K with static nuclei. One-shot HSE06 is HSE06's energy and levels on r²SCAN+rVV10's orbitals, without self-consistency. The crystals' ionisation energies in HSE06, one-shot or self-consistent, against 9 from photoemission on oxides and GaN: 7% off on average (our mark is 10%), and 3 are too large in size; the changes between them are 71% off (mark 50%), and 24 of 27 go the right way. This missed our marks. A search with twice the effort, from another seed, found a lower form, by over 0.02 J/m², in 0 of 40 bare films that keep their phase. The largest gain was 0.00 J/m², or 0% of their mean surface energy. The records give the forms so found, but a film with no such start may have missed as much. One-shot gaps are wider than self-consistent ones by 10% in TiO2, 32% in CeO2, and within 5% of them in our other compounds that had both."], "members": [{"member": "monoclinic (P2₁/c), (-111)", "r²SCAN+rVV10": 4.49, "one-shot HSE06": 5.69, "HSE06": 5.59}, {"member": "monoclinic (P2₁/c), (111)", "note": "It has left its phase, as it was cut.", "r²SCAN+rVV10": 4.58, "one-shot HSE06": 5.8, "HSE06": 5.7}, {"member": "polar orthorhombic (Pca2₁), (111)", "note": "It has left its phase, as it was cut.", "r²SCAN+rVV10": 4.62, "one-shot HSE06": 5.84, "HSE06": 5.75}, {"member": "tetragonal (P4₂/nmc), (101)", "note": "It has left its phase, as it was cut.", "r²SCAN+rVV10": 4.59, "one-shot HSE06": 5.8, "HSE06": 5.71}], "agreement": {"margin": 0.05, "all methods": {"on_each_member's_sign": {"agree": 4, "disagree": 0}, "on_each_pair's_order": {"agree": 3, "disagree": 0, "too_close_to_tell": 3}}, "one-shot HSE06 against r²SCAN+rVV10": {"on_each_member's_sign": {"agree": 4, "disagree": 0}, "on_each_pair's_order": {"agree": 3, "disagree": 0, "too_close_to_tell": 3}, "mean_difference": 1.21, "mean_absolute_difference_as_percent_of_the_mean_size": 26.5, "mean_absolute_difference_in_changes_between_members_as_percent_of_their_mean_size": 17.5}, "HSE06 against r²SCAN+rVV10": {"on_each_member's_sign": {"agree": 4, "disagree": 0}, "on_each_pair's_order": {"agree": 3, "disagree": 0, "too_close_to_tell": 3}, "mean_difference": 1.12, "mean_absolute_difference_as_percent_of_the_mean_size": 24.5, "mean_absolute_difference_in_changes_between_members_as_percent_of_their_mean_size": 22.5}}}, {"quantity": "the mean strain of the free lattice, in per cent", "methods_and_checks": ["Single points, in VASP unless another code is named, on r²SCAN+rVV10 structures that the learned potential PET-MAD searched, at 0 K with static nuclei. One-shot HSE06 is HSE06's energy and levels on r²SCAN+rVV10's orbitals, without self-consistency. It hasn't been checked against measurements. A search with twice the effort, from another seed, found a lower form, by over 0.02 J/m², in 0 of 40 bare films that keep their phase. The largest gain was 0.00 J/m², or 0% of their mean surface energy. The records give the forms so found, but a film with no such start may have missed as much."], "members": [{"member": "monoclinic (P2₁/c), (-111)", "r²SCAN+rVV10": -2.82}, {"member": "monoclinic (P2₁/c), (111)", "note": "It has left its phase, as it was cut.", "r²SCAN+rVV10": -9.55}, {"member": "polar orthorhombic (Pca2₁), (111)", "note": "It has left its phase, as it was cut.", "r²SCAN+rVV10": -6.86}, {"member": "tetragonal (P4₂/nmc), (101)", "note": "It has left its phase, as it was cut.", "r²SCAN+rVV10": -5.83}]}]}